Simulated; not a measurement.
{"formula": "PdPt8Al2", "space_group": "C2/m", "property": "electric field gradients and quadrupole couplings", "method": {"name": "r²SCAN", "program": "our DFT code", "known_error": "These runs use's own PAW data, which differ from the ground state's."}, "notes": ["The gradients are for atoms at rest. Vzz is the tensor's principal value of largest size. A coupling is the size of eQVzz/h, for the isotope's tabulated quadrupole moment Q (Stone, IAEA, INDC(NDS)-0833, 2021). A site's number counts its element's sites in the structure's order.", "Spin–orbit coupling is left out, which can move the gradients at and beside Pt. In our tests it moved some heavy elements' by next to nothing, and Bi's in Bi₂Se₃ by over half."], "caution": "Some of these results are doubtful; see the notes after them.", "values": {"sites": {"Pd": {"Vzz_1e21_V_per_m2": -1.51, "asymmetry": 0.77, "isotope": "105Pd", "quadrupole_coupling_size_MHz": 24.1, "highest_NQR_line_MHz": 6.63}, "Pt1": {"Vzz_1e21_V_per_m2": 7.7, "asymmetry": 0.15, "Vzz_axis": "at 50° to its shortest bond (to Al)"}, "Pt2": {"Vzz_1e21_V_per_m2": -2.72, "asymmetry": 0.41, "Vzz_axis": "at 51° to its shortest bond (to Al)"}, "Pt3": {"Vzz_1e21_V_per_m2": 9.31, "asymmetry": 0.65, "Vzz_axis": "at 53° to its shortest bond (to Al)"}, "Pt4": {"Vzz_1e21_V_per_m2": 2.56, "asymmetry": 0.63, "Vzz_axis": "towards a neighbouring Pt"}, "Al": {"Vzz_1e21_V_per_m2": -1.35, "asymmetry": 0.54, "isotope": "27Al", "quadrupole_coupling_size_MHz": 4.78, "highest_NQR_line_MHz": 1.36}}}, "structure": {"cell": {"a": 14.003, "b": 3.918, "c": 6.266, "beta": 107.26}, "sites": [["Pd", "2a", 0, 0, 0], ["Pt", "4i", 0.1002, 0, 0.4659], ["Pt", "4i", 0.1799, 0, 0.9246], ["Pt", "4i", 0.3501, 0, 0.7823], ["Pt", "4i", 0.4524, 0, 0.2734], ["Al", "4i", 0.2768, 0, 0.3463]], "relaxed_in": "r²SCAN", "starting_structure": "a calculated one from the Alexandria database"}, "ground_state": {"method": "r²SCAN", "program": "our DFT code", "energy_above_hull_meV_per_atom": 40, "magnetic_order": "none"}, "notes_on_the_results": {"notes": ["By Löwdin's projections in our DFT code, Pt1's d orbitals hold 9.03 electrons, and dxy + dx²−y² − (dxz + dyz)/2 − dz² is −0.08, with z along the axis of Vzz; Pt2's d orbitals hold 8.99 electrons, and dxy + dx²−y² − (dxz + dyz)/2 − dz² is +0.02, with z along the axis of Vzz; Pt3's d orbitals hold 9.03 electrons, and dxy + dx²−y² − (dxz + dyz)/2 − dz² is −0.05, with z along the axis of Vzz. These counts move charge from anions to cations, so they compare only between sites with like neighbours, and to about 0.03 electron. A positive imbalance makes Vzz more positive, but uneven p orbitals, which aren't counted, often outweigh it.", "The gradient at Pd, Pt1, Pt2, Pt3 and Pt4 is what is left of large parts that cancel. In our repeats of gradients over 0.3 × 10²¹ V/m² that passed our other checks, our DFT code's and VASP's sizes differed by over a quarter at 3 of 36 sites of Pd.", "At Pd and Al, a coarser mesh of k-points may change the gradient by up to a quarter, or by 0.04 × 10²¹ V/m² where it is small.", "We haven't compared a gradient at Pt1, Pt2, Pt3 and Pt4 with measurement, so the known error doesn't cover it."]}, "run_times": {"this_property": ["Our DFT code, r²SCAN single point with electric field gradients (11 atoms, 1,250 k-points): 22 s on 16 vCPUs (Intel Xeon).", "Our DFT code, r²SCAN single point with electric field gradients on a coarser k-mesh as a check (11 atoms, 600 k-points): 80 s on 4 vCPUs (Intel Xeon).", "Our DFT code, r²SCAN single point (11 atoms, 600 k-points): 21 s on 16 vCPUs (AMD EPYC).", "Together these used 17 vCPU-minutes."]}}